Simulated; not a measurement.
{"series": "dissociative adsorption, as the face changes (reaction: PH₃(g) → PH₂* + H*; crystal: GaAs; cover of the other sites: none)", "what_changes": "the face", "about": "These values are gathered from the members' own records, and the series may have further members that aren't given here. A pair of members is compared in the methods that have both. The methods disagree on it if two put it in opposite orders, each by more than any stated margin, and it's otherwise too close to tell if one is within that margin. Signs are counted likewise. A percentage is null where the mean size is within the margin. Agreement between methods doesn't show that they're right.", "quantities": [{"quantity": "the barrier from the lowest earlier minimum on the surface to the saddle, in eV", "methods_and_checks": ["Plane-wave PAW DFT on slabs in the DFT code, with no zero-point terms. A learned potential proposed the structures, r²SCAN+rVV10 converged them, and any other method is a single point on those. This sort of step missed our check against measurements. Against 3 measured activation energies of hydrides' and HCl's sticking on Si(001) and Ge(001), with zero-point terms added and the lowest of our mechanisms for each, r²SCAN+rVV10 was off by 0.33 eV on average (98% of their mean size), and too low in each. On the same structures the error was 0.26 eV (77%) in HSE06-D3(BJ), 0.21 eV (62%) in rev-vdW-DF2, 0.19 eV (57%) in RPBE. An apparent activation energy of sticking is only a rough measure of the saddle's energy from the gas. RPBE has no dispersion term, so can put a state that dispersion binds, as it does a large adsorbed molecule, far too high. The methods' agreement is therefore also counted without it."], "members": [{"member": "(001)-c(4×4)α, at the two atoms of one dimer (bare Ga and bare As)", "r²SCAN+rVV10": 1.35, "HSE06-D3(BJ)": 1.39, "rev-vdW-DF2": 1.32, "RPBE": 1.33}, {"member": "(001)-c(4×4)β, at the two atoms of one dimer (bare As and bare As)", "note": "Its own record lists a doubt. ", "r²SCAN+rVV10": 1.93, "HSE06-D3(BJ)": 2.02, "rev-vdW-DF2": 1.84, "RPBE": 1.93}, {"member": "(001)-β2(2×4), at the two atoms of one dimer (bare As and bare As)", "note": "Its own record lists a doubt. ", "r²SCAN+rVV10": 1.6, "HSE06-D3(BJ)": 1.63, "rev-vdW-DF2": 1.42, "RPBE": 1.42, "ωB97M-V": 1.84}, {"member": "(110), at two bonded surface atoms (bare Ga and bare As)", "r²SCAN+rVV10": 1.38, "HSE06-D3(BJ)": 1.44, "rev-vdW-DF2": 1.35, "RPBE": 1.34, "ωB97M-V": 1.69}, {"member": "(111)A-2×2, at two bonded surface atoms (bare Ga and bare As)", "r²SCAN+rVV10": 1.21, "HSE06-D3(BJ)": 1.26, "rev-vdW-DF2": 1.21, "RPBE": 1.24, "ωB97M-V": 1.51}, {"member": "(111)B-2×2, at two atoms of one trimer (bare As and bare As)", "r²SCAN+rVV10": 1.57, "HSE06-D3(BJ)": 1.62, "rev-vdW-DF2": 1.47, "RPBE": 1.59}], "agreement": {"margin": 0.03, "all methods but RPBE": {"on_each_member's_sign": {"agree": 6, "disagree": 0}, "on_each_pair's_order": {"agree": 13, "disagree": 0, "too_close_to_tell": 2}}, "all methods": {"on_each_member's_sign": {"agree": 6, "disagree": 0}, "on_each_pair's_order": {"agree": 13, "disagree": 0, "too_close_to_tell": 2}}, "HSE06-D3(BJ) against r²SCAN+rVV10": {"on_each_member's_sign": {"agree": 6, "disagree": 0}, "on_each_pair's_order": {"agree": 13, "disagree": 0, "too_close_to_tell": 2}, "mean_difference": 0.0533, "mean_absolute_difference_as_percent_of_the_mean_size": 3.5, "mean_absolute_difference_in_changes_between_members_as_percent_of_their_mean_size": 7.9}, "rev-vdW-DF2 against r²SCAN+rVV10": {"on_each_member's_sign": {"agree": 6, "disagree": 0}, "on_each_pair's_order": {"agree": 13, "disagree": 0, "too_close_to_tell": 2}, "mean_difference": -0.0717, "mean_absolute_difference_as_percent_of_the_mean_size": 4.8, "mean_absolute_difference_in_changes_between_members_as_percent_of_their_mean_size": 25.8}, "ωB97M-V against r²SCAN+rVV10": {"on_each_member's_sign": {"agree": 3, "disagree": 0}, "on_each_pair's_order": {"agree": 3, "disagree": 0}, "mean_difference": 0.283, "mean_absolute_difference_as_percent_of_the_mean_size": 20.3, "mean_absolute_difference_in_changes_between_members_as_percent_of_their_mean_size": 17.9}, "RPBE against r²SCAN+rVV10": {"on_each_member's_sign": {"agree": 6, "disagree": 0}, "on_each_pair's_order": {"agree": 13, "disagree": 0, "too_close_to_tell": 2}, "mean_difference": -0.0317, "mean_absolute_difference_as_percent_of_the_mean_size": 3.2, "mean_absolute_difference_in_changes_between_members_as_percent_of_their_mean_size": 27.5}}}, {"quantity": "the largest rise on the whole way from the reactants to the products, any desorption included, in eV", "methods_and_checks": ["Plane-wave PAW DFT on slabs in the DFT code, with no zero-point terms. A learned potential proposed the structures, r²SCAN+rVV10 converged them, and any other method is a single point on those. This sort of step missed our check against measurements. Against 3 measured activation energies of hydrides' and HCl's sticking on Si(001) and Ge(001), with zero-point terms added and the lowest of our mechanisms for each, r²SCAN+rVV10 was off by 0.33 eV on average (98% of their mean size), and too low in each. On the same structures the error was 0.26 eV (77%) in HSE06-D3(BJ), 0.21 eV (62%) in rev-vdW-DF2, 0.19 eV (57%) in RPBE. An apparent activation energy of sticking is only a rough measure of the saddle's energy from the gas. RPBE has no dispersion term, so can put a state that dispersion binds, as it does a large adsorbed molecule, far too high. The methods' agreement is therefore also counted without it."], "members": [{"member": "(001)-c(4×4)α, at the two atoms of one dimer (bare Ga and bare As)", "r²SCAN+rVV10": 1.35, "HSE06-D3(BJ)": 1.39, "rev-vdW-DF2": 1.32, "RPBE": 1.33}, {"member": "(001)-c(4×4)β, at the two atoms of one dimer (bare As and bare As)", "note": "Its own record lists a doubt. ", "r²SCAN+rVV10": 1.93, "HSE06-D3(BJ)": 2.02, "rev-vdW-DF2": 1.84, "RPBE": 2.06}, {"member": "(001)-β2(2×4), at the two atoms of one dimer (bare As and bare As)", "note": "Its own record lists a doubt. ", "r²SCAN+rVV10": 1.6, "HSE06-D3(BJ)": 1.63, "rev-vdW-DF2": 1.42, "RPBE": 1.42, "ωB97M-V": 1.84}, {"member": "(110), at two bonded surface atoms (bare Ga and bare As)", "r²SCAN+rVV10": 1.38, "HSE06-D3(BJ)": 1.44, "rev-vdW-DF2": 1.35, "RPBE": 1.34, "ωB97M-V": 1.69}, {"member": "(111)A-2×2, at two bonded surface atoms (bare Ga and bare As)", "r²SCAN+rVV10": 1.21, "HSE06-D3(BJ)": 1.26, "rev-vdW-DF2": 1.21, "RPBE": 1.24, "ωB97M-V": 1.51}, {"member": "(111)B-2×2, at two atoms of one trimer (bare As and bare As)", "r²SCAN+rVV10": 1.57, "HSE06-D3(BJ)": 1.62, "rev-vdW-DF2": 1.47, "RPBE": 1.78}], "agreement": {"margin": 0.03, "all methods but RPBE": {"on_each_member's_sign": {"agree": 6, "disagree": 0}, "on_each_pair's_order": {"agree": 13, "disagree": 0, "too_close_to_tell": 2}}, "all methods": {"on_each_member's_sign": {"agree": 6, "disagree": 0}, "on_each_pair's_order": {"agree": 13, "disagree": 0, "too_close_to_tell": 2}}, "HSE06-D3(BJ) against r²SCAN+rVV10": {"on_each_member's_sign": {"agree": 6, "disagree": 0}, "on_each_pair's_order": {"agree": 13, "disagree": 0, "too_close_to_tell": 2}, "mean_difference": 0.0533, "mean_absolute_difference_as_percent_of_the_mean_size": 3.5, "mean_absolute_difference_in_changes_between_members_as_percent_of_their_mean_size": 7.9}, "rev-vdW-DF2 against r²SCAN+rVV10": {"on_each_member's_sign": {"agree": 6, "disagree": 0}, "on_each_pair's_order": {"agree": 13, "disagree": 0, "too_close_to_tell": 2}, "mean_difference": -0.0717, "mean_absolute_difference_as_percent_of_the_mean_size": 4.8, "mean_absolute_difference_in_changes_between_members_as_percent_of_their_mean_size": 25.8}, "ωB97M-V against r²SCAN+rVV10": {"on_each_member's_sign": {"agree": 3, "disagree": 0}, "on_each_pair's_order": {"agree": 3, "disagree": 0}, "mean_difference": 0.283, "mean_absolute_difference_as_percent_of_the_mean_size": 20.3, "mean_absolute_difference_in_changes_between_members_as_percent_of_their_mean_size": 17.9}, "RPBE against r²SCAN+rVV10": {"on_each_member's_sign": {"agree": 6, "disagree": 0}, "on_each_pair's_order": {"agree": 13, "disagree": 0, "too_close_to_tell": 2}, "mean_difference": 0.0217, "mean_absolute_difference_as_percent_of_the_mean_size": 6.7, "mean_absolute_difference_in_changes_between_members_as_percent_of_their_mean_size": 55.3}}}, {"quantity": "the saddle's energy from the gas, in eV", "methods_and_checks": ["Plane-wave PAW DFT on slabs in the DFT code, with no zero-point terms. A learned potential proposed the structures, r²SCAN+rVV10 converged them, and any other method is a single point on those. This sort of step missed our check against measurements. Against 3 measured activation energies of hydrides' and HCl's sticking on Si(001) and Ge(001), with zero-point terms added and the lowest of our mechanisms for each, r²SCAN+rVV10 was off by 0.33 eV on average (98% of their mean size), and too low in each. On the same structures the error was 0.26 eV (77%) in HSE06-D3(BJ), 0.21 eV (62%) in rev-vdW-DF2, 0.19 eV (57%) in RPBE. An apparent activation energy of sticking is only a rough measure of the saddle's energy from the gas. RPBE has no dispersion term, so can put a state that dispersion binds, as it does a large adsorbed molecule, far too high. The methods' agreement is therefore also counted without it."], "members": [{"member": "(001)-c(4×4)α, at the two atoms of one dimer (bare Ga and bare As)", "r²SCAN+rVV10": 0.55, "HSE06-D3(BJ)": 0.48, "rev-vdW-DF2": 0.68, "RPBE": 1.07}, {"member": "(001)-c(4×4)β, at the two atoms of one dimer (bare As and bare As)", "note": "Its own record lists a doubt. ", "r²SCAN+rVV10": 1.66, "HSE06-D3(BJ)": 1.62, "rev-vdW-DF2": 1.59, "RPBE": 2.06}, {"member": "(001)-β2(2×4), at the two atoms of one dimer (bare As and bare As)", "note": "Its own record lists a doubt. ", "r²SCAN+rVV10": 0.8, "HSE06-D3(BJ)": 0.7, "rev-vdW-DF2": 0.8, "RPBE": 1.27, "ωB97M-V": 1.06}, {"member": "(110), at two bonded surface atoms (bare Ga and bare As)", "r²SCAN+rVV10": 0.56, "HSE06-D3(BJ)": 0.48, "rev-vdW-DF2": 0.69, "RPBE": 1.16, "ωB97M-V": 0.9}, {"member": "(111)A-2×2, at two bonded surface atoms (bare Ga and bare As)", "r²SCAN+rVV10": 0.67, "HSE06-D3(BJ)": 0.63, "rev-vdW-DF2": 0.79, "RPBE": 1.2, "ωB97M-V": 1.04}, {"member": "(111)B-2×2, at two atoms of one trimer (bare As and bare As)", "r²SCAN+rVV10": 1.33, "HSE06-D3(BJ)": 1.23, "rev-vdW-DF2": 1.24, "RPBE": 1.78}], "agreement": {"margin": 0.03, "all methods but RPBE": {"on_each_member's_sign": {"agree": 6, "disagree": 0}, "on_each_pair's_order": {"agree": 13, "disagree": 0, "too_close_to_tell": 2}}, "all methods": {"on_each_member's_sign": {"agree": 6, "disagree": 0}, "on_each_pair's_order": {"agree": 13, "disagree": 0, "too_close_to_tell": 2}}, "HSE06-D3(BJ) against r²SCAN+rVV10": {"on_each_member's_sign": {"agree": 6, "disagree": 0}, "on_each_pair's_order": {"agree": 14, "disagree": 0, "too_close_to_tell": 1}, "mean_difference": -0.0717, "mean_absolute_difference_as_percent_of_the_mean_size": 7.7, "mean_absolute_difference_in_changes_between_members_as_percent_of_their_mean_size": 6.1}, "rev-vdW-DF2 against r²SCAN+rVV10": {"on_each_member's_sign": {"agree": 6, "disagree": 0}, "on_each_pair's_order": {"agree": 13, "disagree": 0, "too_close_to_tell": 2}, "mean_difference": 0.0367, "mean_absolute_difference_as_percent_of_the_mean_size": 9.7, "mean_absolute_difference_in_changes_between_members_as_percent_of_their_mean_size": 22.8}, "ωB97M-V against r²SCAN+rVV10": {"on_each_member's_sign": {"agree": 3, "disagree": 0}, "on_each_pair's_order": {"agree": 2, "disagree": 0, "too_close_to_tell": 1}, "mean_difference": 0.323, "mean_absolute_difference_as_percent_of_the_mean_size": 47.8, "mean_absolute_difference_in_changes_between_members_as_percent_of_their_mean_size": 45.8}, "RPBE against r²SCAN+rVV10": {"on_each_member's_sign": {"agree": 6, "disagree": 0}, "on_each_pair's_order": {"agree": 14, "disagree": 0, "too_close_to_tell": 1}, "mean_difference": 0.495, "mean_absolute_difference_as_percent_of_the_mean_size": 53.3, "mean_absolute_difference_in_changes_between_members_as_percent_of_their_mean_size": 16.1}}}, {"quantity": "the adsorption energy, in eV", "methods_and_checks": ["Plane-wave PAW DFT on slabs in the DFT code, with no zero-point terms. A learned potential proposed the structures, r²SCAN+rVV10 converged them, and any other method is a single point on those. This sort of step missed our check against measurements. Against 3 measured activation energies of hydrides' and HCl's sticking on Si(001) and Ge(001), with zero-point terms added and the lowest of our mechanisms for each, r²SCAN+rVV10 was off by 0.33 eV on average (98% of their mean size), and too low in each. On the same structures the error was 0.26 eV (77%) in HSE06-D3(BJ), 0.21 eV (62%) in rev-vdW-DF2, 0.19 eV (57%) in RPBE. An apparent activation energy of sticking is only a rough measure of the saddle's energy from the gas. RPBE has no dispersion term, so can put a state that dispersion binds, as it does a large adsorbed molecule, far too high. The methods' agreement is therefore also counted without it."], "members": [{"member": "(001)-c(4×4)α, at the two atoms of one dimer (bare Ga and bare As)", "r²SCAN+rVV10": -0.8, "HSE06-D3(BJ)": -0.91, "rev-vdW-DF2": -0.63, "RPBE": -0.26}, {"member": "(001)-c(4×4)β, at the two atoms of one dimer (bare As and bare As)", "note": "Its own record lists a doubt. ", "r²SCAN+rVV10": -0.27, "HSE06-D3(BJ)": -0.4, "rev-vdW-DF2": -0.25, "RPBE": 0.13}, {"member": "(001)-β2(2×4), at the two atoms of one dimer (bare As and bare As)", "note": "Its own record lists a doubt. ", "r²SCAN+rVV10": -0.81, "HSE06-D3(BJ)": -0.93, "rev-vdW-DF2": -0.62, "RPBE": -0.15, "ωB97M-V": -0.77}, {"member": "(110), at two bonded surface atoms (bare Ga and bare As)", "r²SCAN+rVV10": -0.82, "HSE06-D3(BJ)": -0.96, "rev-vdW-DF2": -0.65, "RPBE": -0.18, "ωB97M-V": -0.78}, {"member": "(111)A-2×2, at two bonded surface atoms (bare Ga and bare As)", "r²SCAN+rVV10": -0.54, "HSE06-D3(BJ)": -0.64, "rev-vdW-DF2": -0.42, "RPBE": -0.05, "ωB97M-V": -0.47}, {"member": "(111)B-2×2, at two atoms of one trimer (bare As and bare As)", "r²SCAN+rVV10": -0.24, "HSE06-D3(BJ)": -0.39, "rev-vdW-DF2": -0.23, "RPBE": 0.19}], "agreement": {"margin": 0.03, "all methods but RPBE": {"on_each_member's_sign": {"agree": 6, "disagree": 0}, "on_each_pair's_order": {"agree": 11, "disagree": 0, "too_close_to_tell": 4}}, "all methods": {"on_each_member's_sign": {"agree": 4, "disagree": 2}, "on_each_pair's_order": {"agree": 11, "disagree": 1, "too_close_to_tell": 3}}, "HSE06-D3(BJ) against r²SCAN+rVV10": {"on_each_member's_sign": {"agree": 6, "disagree": 0}, "on_each_pair's_order": {"agree": 11, "disagree": 0, "too_close_to_tell": 4}, "mean_difference": -0.125, "mean_absolute_difference_as_percent_of_the_mean_size": 21.6, "mean_absolute_difference_in_changes_between_members_as_percent_of_their_mean_size": 7.3}, "rev-vdW-DF2 against r²SCAN+rVV10": {"on_each_member's_sign": {"agree": 6, "disagree": 0}, "on_each_pair's_order": {"agree": 11, "disagree": 0, "too_close_to_tell": 4}, "mean_difference": 0.113, "mean_absolute_difference_as_percent_of_the_mean_size": 19.5, "mean_absolute_difference_in_changes_between_members_as_percent_of_their_mean_size": 29.3}, "ωB97M-V against r²SCAN+rVV10": {"on_each_member's_sign": {"agree": 3, "disagree": 0}, "on_each_pair's_order": {"agree": 2, "disagree": 0, "too_close_to_tell": 1}, "mean_difference": 0.05, "mean_absolute_difference_as_percent_of_the_mean_size": 6.9, "mean_absolute_difference_in_changes_between_members_as_percent_of_their_mean_size": 10.7}, "RPBE against r²SCAN+rVV10": {"on_each_member's_sign": {"agree": 4, "disagree": 2}, "on_each_pair's_order": {"agree": 11, "disagree": 0, "too_close_to_tell": 4}, "mean_difference": 0.527, "mean_absolute_difference_as_percent_of_the_mean_size": 90.8, "mean_absolute_difference_in_changes_between_members_as_percent_of_their_mean_size": 41.4}}}, {"quantity": "the reaction energy, in eV", "methods_and_checks": ["Plane-wave PAW DFT on slabs in the DFT code, with no zero-point terms. A learned potential proposed the structures, r²SCAN+rVV10 converged them, and any other method is a single point on those. This sort of step missed our check against measurements. Against 3 measured activation energies of hydrides' and HCl's sticking on Si(001) and Ge(001), with zero-point terms added and the lowest of our mechanisms for each, r²SCAN+rVV10 was off by 0.33 eV on average (98% of their mean size), and too low in each. On the same structures the error was 0.26 eV (77%) in HSE06-D3(BJ), 0.21 eV (62%) in rev-vdW-DF2, 0.19 eV (57%) in RPBE. An apparent activation energy of sticking is only a rough measure of the saddle's energy from the gas. RPBE has no dispersion term, so can put a state that dispersion binds, as it does a large adsorbed molecule, far too high. The methods' agreement is therefore also counted without it."], "members": [{"member": "(001)-c(4×4)α, at the two atoms of one dimer (bare Ga and bare As)", "r²SCAN+rVV10": -0.47, "HSE06-D3(BJ)": -0.59, "rev-vdW-DF2": -0.3, "RPBE": 0.01}, {"member": "(001)-c(4×4)β, at the two atoms of one dimer (bare As and bare As)", "note": "Its own record lists a doubt. ", "r²SCAN+rVV10": -0.25, "HSE06-D3(BJ)": -0.43, "rev-vdW-DF2": -0.13, "RPBE": 0.38}, {"member": "(001)-β2(2×4), at the two atoms of one dimer (bare As and bare As)", "note": "Its own record lists a doubt. ", "r²SCAN+rVV10": -0.42, "HSE06-D3(BJ)": -0.6, "rev-vdW-DF2": -0.28, "RPBE": 0.3, "ωB97M-V": -0.5}, {"member": "(110), at two bonded surface atoms (bare Ga and bare As)", "r²SCAN+rVV10": -0.56, "HSE06-D3(BJ)": -0.71, "rev-vdW-DF2": -0.4, "RPBE": 0.05, "ωB97M-V": -0.55}, {"member": "(111)A-2×2, at two bonded surface atoms (bare Ga and bare As)", "r²SCAN+rVV10": -0.32, "HSE06-D3(BJ)": -0.41, "rev-vdW-DF2": -0.11, "RPBE": 0.2, "ωB97M-V": -0.28}, {"member": "(111)B-2×2, at two atoms of one trimer (bare As and bare As)", "r²SCAN+rVV10": -0.02, "HSE06-D3(BJ)": -0.21, "rev-vdW-DF2": 0.02, "RPBE": 0.53}], "agreement": {"margin": 0.03, "all methods but RPBE": {"on_each_member's_sign": {"agree": 5, "disagree": 0, "too_close_to_tell": 1}, "on_each_pair's_order": {"agree": 13, "disagree": 0, "too_close_to_tell": 2}}, "all methods": {"on_each_member's_sign": {"agree": 0, "disagree": 5, "too_close_to_tell": 1}, "on_each_pair's_order": {"agree": 11, "disagree": 2, "too_close_to_tell": 2}}, "HSE06-D3(BJ) against r²SCAN+rVV10": {"on_each_member's_sign": {"agree": 5, "disagree": 0, "too_close_to_tell": 1}, "on_each_pair's_order": {"agree": 13, "disagree": 0, "too_close_to_tell": 2}, "mean_difference": -0.152, "mean_absolute_difference_as_percent_of_the_mean_size": 44.6, "mean_absolute_difference_in_changes_between_members_as_percent_of_their_mean_size": 20.5}, "rev-vdW-DF2 against r²SCAN+rVV10": {"on_each_member's_sign": {"agree": 5, "disagree": 0, "too_close_to_tell": 1}, "on_each_pair's_order": {"agree": 13, "disagree": 0, "too_close_to_tell": 2}, "mean_difference": 0.14, "mean_absolute_difference_as_percent_of_the_mean_size": 41.2, "mean_absolute_difference_in_changes_between_members_as_percent_of_their_mean_size": 29.5}, "ωB97M-V against r²SCAN+rVV10": {"on_each_member's_sign": {"agree": 3, "disagree": 0}, "on_each_pair's_order": {"agree": 3, "disagree": 0}, "mean_difference": -0.01, "mean_absolute_difference_as_percent_of_the_mean_size": 10.0, "mean_absolute_difference_in_changes_between_members_as_percent_of_their_mean_size": 50.0}, "RPBE against r²SCAN+rVV10": {"on_each_member's_sign": {"agree": 0, "disagree": 4, "too_close_to_tell": 2}, "on_each_pair's_order": {"agree": 13, "disagree": 2}, "mean_difference": 0.585, "mean_absolute_difference_as_percent_of_the_mean_size": 172.1, "mean_absolute_difference_in_changes_between_members_as_percent_of_their_mean_size": 46.0}}}]}